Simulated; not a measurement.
{"formula": "NiPd3Cu12", "space_group": "P4/mmm", "property": "plasma frequency and Fermi velocity", "method": {"name": "r²SCAN", "program": "The DFT code and BoltzTraP2 26.3.1", "known_error": "In our tests on 28 metals, its plasma frequencies missed the measured ones by 13% in the median and were mostly too high, most of all in the magnets Fe and FeSn, at 1.7 and 2.6 times the measured."}, "notes": ["BoltzTraP2 interpolated the bands from 4732 irreducible k-points. The sums over the Fermi surface are at 300 K, without spin–orbit coupling. The plasma frequency is Drude's, unscreened. All electrons are taken to have one mean free path λ, which isn't calculated. Correlations that make electrons heavier are left out."], "values": {"plasma_frequency_eV": 6.51, "rms_fermi_velocity_1e5_m_per_s": 7.01, "resistivity_times_mean_free_path_1e-16_ohm_m2": 8.72, "lowest_plasma_frequency_eV": 6.46, "highest_plasma_frequency_eV": 6.54, "resistivity_times_mean_free_path_along_best_axis_1e-16_ohm_m2": 8.7, "resistivity_times_mean_free_path_along_worst_axis_1e-16_ohm_m2": 8.76}, "structure": {"cell": {"a": 3.65, "c": 14.5}, "sites": [["Ni", "1a", 0, 0, 0], ["Pd", "1b", 0, 0, 0.5], ["Pd", "2g", 0, 0, 0.2448], ["Cu", "1c", 0.5, 0.5, 0], ["Cu", "1d", 0.5, 0.5, 0.5], ["Cu", "2h", 0.5, 0.5, 0.2445], ["Cu", "4i", 0, 0.5, 0.1169], ["Cu", "4i", 0, 0.5, 0.3723]], "relaxed_in": "r²SCAN", "starting_structure": "a calculated one from the Alexandria database"}, "ground_state": {"method": "r²SCAN", "program": "dft", "energy_above_hull_meV_per_atom": 13, "magnetic_order": "none"}, "notes_on_the_results": {"notes": ["The plasma frequency is 6.54 eV in the ab plane and 6.46 along c, with a root mean square of 6.51. On their own k-mesh, these sums have 0.40 states per eV and atom at the Fermi level.", "The resistivity times λ is 8.70 × 10⁻¹⁶ Ω m² in the ab plane and 8.76 along c, with a harmonic mean of 8.72."]}, "run_times": {"this_property": ["r²SCAN single point with band energies, 24 runs (16 atoms, 256 k-points): from 9 s (bands at 56 k-points) to 1.8 min (bands at 473 k-points) on 16 vCPUs, summing to 24 min.", "BoltzTraP2, band interpolation and Boltzmann transport, 5 runs (16 atoms, 13 bands): from 11 s (275 irreducible k-points) to 29 s (1,710 irreducible k-points) on 4 vCPUs (AMD EPYC), summing to 79 s.", "BoltzTraP2, band interpolation and Boltzmann transport (16 atoms, 13 bands, 4,732 irreducible k-points): 2.1 min on 32 vCPUs (AMD EPYC).", "Together these used 7.5 vCPU-hours."]}}